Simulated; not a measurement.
{"step": "CoCp(CO)2* → Co(cyclo[CCHCHCHCH])(CO)2* + H*", "covered_by": "Co(Cp)*, 2 in the cell, or 1.3 a nm²", "abbreviations": {"Cp": "cyclopentadienyl, C5H5"}, "face": "CoSi₂(111)", "about": "Part of a network of reactions for the thermal atomic layer deposition of CoSi2 on itself. The slab was cut from the crystal at rev-vdW-DF2's lattice (a = 5.349 Å), and is 10.7 Å thick, with its lowest 50% of atoms held and Si outermost. In rev-vdW-DF2 it had the lowest surface energy of 18 endings of 9 low-index faces that aren't polar, each in its smallest cell, at chemical potentials midway between those of the film's equilibria with its two neighbouring solids. In rev-vdW-DF2's tests of this slab with Cl, CO and an adatom, a finer k-mesh than the energies' moved an energy of adsorption by up to 0.02 eV (1.6%), a wider cell (where the site was the same) by 0.01 eV (1.2%), and more held layers by 0.09 eV (7.5%), where the percentages are of those energies' mean size.", "method": "Plane-wave PAW DFT in our DFT code. rev-vdW-DF2 made the structures and vibrations, from starts that learned potentials proposed, and r²SCAN+rVV10, optB88-vdW and RPBE are single points on those structures. optB88-vdW is close kin to rev-vdW-DF2, so their agreement shows little. RPBE has no dispersion, so it binds large fragments too weakly, to the slab and to each other. A star marks what is adsorbed. Energies are electronic, with no zero-point energy unless they say so. PET-MAD ran with D3 dispersion. The slab is Co48Si96, with its lowest 72 atoms held, in a cell of 1.49 nm² by 30 Å, with a dipole correction. Its k-mesh is 2×2 shifted for structures and 3×3 shifted for energies, which are extrapolated from a Gaussian smearing of 0.2 eV. Each energy had a search for lower electronic states. rev-vdW-DF2's also tested for a magnet, and the other methods have spin only where it found one. In a bond or a structure the slab's atoms are marked (s) and the layer's (l), and z is from the slab's highest atom under the layer alone. Atoms count as bonded within 1.22 times the sum of their covalent radii plus 0.1 Å, and hollows of different stacking aren't told apart. Wavenumbers are with the slab held still, so by the reduced mass the stretch of a bond to one of its atoms is too low, by up to about half where that atom is much the lighter. The layer is held still too, so the stretch of a heavy atom's bond to one of its light atoms can be several times too low. The layer's copies are spectators, and whatever the equation names is added to them. Every structure has that same count, which stay whole on the slab but are arranged anew, and its energy is taken against the layer alone, as its own search arranged it, which needn't be the lowest way. What is added can squeeze the spectators into the rest of a small cell, which can cost more than on a wide face at this coverage. Only a metal atom that is added, bare or in a complex, may bond to spectators, and not if one of its ligands is their like. Any other bond to one counts as another species, and so as another step. Whether such a layer would form, or last at a process's temperature, isn't tested here. Each reactant and product is at its lowest found, in a cell of its own with the whole layer. But CoCp(CO)2* was sought by landing the free molecule, so a lower form may lie behind a barrier. A path may pass through such a form, and the values still count from the given one.", "the_layer_alone_in_rev-vdW-DF2": {"copies_by_their_bonds": {"Co to 3 Co and 4 Si": 2}}, "search": "The learned potential PET-MAD began 18 scans and 40 guesses with the bonds half made, tried tops in 112 further arrangements of the spectators, and refined the lowest. DFT tried 3 of its lowest paths, and a lower one may exist. Moves between sites, of the spectators too, are taken to be faster than the step.", "known_errors": ["Against 15 barriers of small molecules on Ru, Rh, Ir and NiAl, derived from measurements (three are those of functionals that match molecular beams, one of them RPBE), the mean absolute error was 0.41 eV (46% of the mean size) in rev-vdW-DF2, 0.50 (55%) in r²SCAN+rVV10, 0.35 (39%) in optB88-vdW and 0.16 (18%) in RPBE. On average rev-vdW-DF2 put the 7 from the gas 0.56 eV (77%) too low, the 5 splittings on the surface 0.29 eV (31%) too low and the 3 recombinations 0.28 eV (22%) too high. In rev-vdW-DF2, 29 differences between them of over 0.2 eV (0.87 on average) were 58% off, and 86% had the right sign. So rev-vdW-DF2 missed our pass mark (0.2 eV and 25%, with differences under 50% off and 85% right in sign). RPBE met it. Trends between faces are barely tested. No measured case had a halogen, a precursor or a large ligand, or was on Mo or a silicide.", "In all 26 whole reactions that were checked against tabulated enthalpies (of metal halides, carbonyls and RuO₄), all four methods put the way from the gaseous precursor to the film too far uphill, by a mean 1.6 to 1.9 eV a molecule (47% to 57% of the mean size). Their spread doesn't show this error, and how it's shared among the steps is unknown.", "That check is of clean faces. Among spectators only two values were checked, water's binding among O on Ru and CO's barrier to burning among O on Rh (with 0.44 of a layer, against the measured 0.5), and the mean absolute error was 0.18 eV (20% of the mean size) in rev-vdW-DF2, 0.33 (37%) in r²SCAN+rVV10, 0.18 (21%) in optB88-vdW and 0.27 (30%) in RPBE. These are too few for a pass.", "A lower arrangement may exist. A fragment that is no step's reactant has seldom had such a start.", "Of 161 random states and tops on covered faces, a search twice as long from another seed found one lower by over 0.1 eV for 29 (18%), by 1.12 eV at most, and only a higher one for 25. It found one for 1 of the 2 that had none.", "In 14 random cases with no spin in the narrower cells, VASP's r²SCAN+rVV10 gave the saddles' heights over their two ends within 0.008 eV of this program's on average (1.0% of their mean size), and 0.04 eV at worst."], "outcome": "The top is a saddle that was converged on DFT's forces, with a negative curvature along its mode. DFT relaxations from its two sides gave the structures before and after it. Those could stop at 0.05 eV/Å, so either may be a shelf and no true minimum.", "top_above_the_reactants_eV": {"covered": {"rev-vdW-DF2": 0.74, "r²SCAN+rVV10": 0.76, "optB88-vdW": 0.92, "RPBE": 0.92, "range": "0.18 eV, 22% of their mean size (0.18 eV without RPBE)"}, "clean": {"rev-vdW-DF2": 0.79, "r²SCAN+rVV10": 0.64, "optB88-vdW": 0.96, "RPBE": 1.02}}, "top_above_the_free_molecule_eV": {"covered": {"rev-vdW-DF2": -0.47, "r²SCAN+rVV10": -0.7, "optB88-vdW": -0.38, "RPBE": 1.48, "range": "2.18 eV, 288% of their mean size (0.32 eV without RPBE)", "signs": "differ, but only by RPBE's"}, "clean": {"rev-vdW-DF2": -0.53, "r²SCAN+rVV10": -0.98, "optB88-vdW": -0.36, "RPBE": 1.07}}, "top_above_the_products_eV": {"covered": {"rev-vdW-DF2": 0.83, "r²SCAN+rVV10": 0.99, "optB88-vdW": 0.96, "RPBE": 0.9, "range": "0.16 eV, 17% of their mean size (0.16 eV without RPBE)"}, "clean": {"rev-vdW-DF2": 0.81, "r²SCAN+rVV10": 0.81, "optB88-vdW": 0.95, "RPBE": 0.92}}, "reaction_energy_eV": {"covered": {"rev-vdW-DF2": -0.09, "r²SCAN+rVV10": -0.23, "optB88-vdW": -0.04, "RPBE": 0.01, "range": "0.24 eV, of values near zero (0.19 eV without RPBE)", "signs": "too near zero to tell"}, "clean": {"rev-vdW-DF2": -0.03, "r²SCAN+rVV10": -0.16, "optB88-vdW": 0.01, "RPBE": 0.11}}, "rise_of_the_top_from_the_clean_face_eV": {"rev-vdW-DF2": 0.06, "r²SCAN+rVV10": 0.29, "optB88-vdW": -0.02, "RPBE": 0.4, "range": "0.42 eV, 218% of their mean size (0.31 eV without RPBE)", "signs": "too near zero to tell"}, "entrance": "PET-MAD pressed the molecule through the layer onto the slab and lifted it off in several ways, and DFT relaxed only the highest point of the lowest one or two, with the height of its centre held and springs that keep its bonds from stretching far, which can raise it. A point whose layer then moved by over 0.8 Å is passed over, so the easiest way in may be lower. It lay 4.8 Å from the slab, and at -0.27 eV against the free molecule in rev-vdW-DF2. So no clear barrier over the gas was seen, but the potential may hide one further in.", "rates": {"about": "By transition-state theory, at kT/h over the highest in free energy of the top and the two sides, with no tunnelling, diffusion or count of equivalent paths. Where two fragments meet, a constant is per site, and is to be multiplied by both coverages. The adsorbate's atoms vibrate harmonically on a rigid slab, with imaginary modes and those under 50 cm⁻¹ raised to that, which understates the entropy of what is loosely bound. They leave out the layer's own vibrations and the entropy of its arrangements.", "°C": [200, 300, 400], "forward": {"rev-vdW-DF2_zero_point_change_to_the_top_eV": -0.23, "rev-vdW-DF2_prefactor_over_the_top_at_300_°C_per_s": "1.9e+12", "log10_rate_constant_per_s": {"rev-vdW-DF2": [6.8, 7.8, 8.5], "r²SCAN+rVV10": [6.6, 7.6, 8.4], "optB88-vdW": [4.8, 6.2, 7.2], "RPBE": [4.9, 6.3, 7.2], "range": [2.0, 1.6, 1.3], "range_without_RPBE": [2.0, 1.6, 1.3]}}, "backward": {"rev-vdW-DF2_zero_point_change_to_the_top_eV": -0.1, "rev-vdW-DF2_prefactor_over_the_top_at_300_°C_per_s": "7.4e+12", "log10_rate_constant_per_s": {"rev-vdW-DF2": [5.1, 6.5, 7.5], "r²SCAN+rVV10": [3.4, 5.1, 6.3], "optB88-vdW": [3.6, 5.3, 6.5], "RPBE": [4.3, 5.8, 6.9], "range": [1.7, 1.4, 1.2], "range_without_RPBE": [1.7, 1.4, 1.2]}}, "from_the_gas": {"about": "Of an ideal gas that is trapped at every collision, and then either leaves or takes this step, on 15 sites a nm². It assumes a free way to where the path begins, which may be a ready hole in the layer, so the real chance may be orders of magnitude lower.", "collisions_per_site_and_s_at_10_Pa": [6000.0, 5500.0, 5000.0], "log10_chance_per_collision_if_the_way_in_is_free": {"rev-vdW-DF2": [-0.1, -0.7, -1.4], "r²SCAN+rVV10": [0.0, 0.0, -0.2], "optB88-vdW": [-0.6, -1.4, -2.0], "RPBE": [-20.3, -17.7, -15.9], "range": [20.3, 17.7, 15.7], "range_without_RPBE": [0.6, 1.4, 1.8]}}}, "in_rev-vdW-DF2": {"apart": {"CoCp(CO)2*": "Co to 1 Co and 1 Si; C to 1 Co", "Co(cyclo[CCHCHCHCH])(CO)2*": "Co to 1 Co and 1 Si; C to 1 Si (×2)", "H*": "H to 1 Co and 1 Si"}, "along_the_path": {"before": {"eV_against_the_top_on_the_structures_mesh": -0.68, "parting_C6–H7_Å": 1.12, "bonded": "Co to 1 Co and 1 Si; C to 1 Si (×2); C to 1 Co and 1 Si; C to 1 Co"}, "top": {"eV_against_the_top_on_the_structures_mesh": 0.0, "parting_C6–H7_Å": 1.72, "bonded": "Co to 1 Co and 1 Si; C to 1 Si (×2); C to 1 Co and 1 Si; H to 1 Si; C to 1 Co"}, "after": {"eV_against_the_top_on_the_structures_mesh": -0.19, "parting_C6–H7_Å": 2.5, "bonded": "Co to 1 Co and 1 Si; C to 1 Si (×2); C to 1 Co (×2); H to 1 Si"}}, "at_the_top": {"bonds_to_the_slab_Å": {"Co1–Si(s)": [2.17], "Co1–Co(s)": [2.58], "C4–Si(s)": [1.97], "C6–Co(s)": [1.92], "C6–Si(s)": [2.27], "H7–Si(s)": [1.59], "C8–Si(s)": [1.97], "C12–Co(s)": [1.93]}, "own_bonds_Å": {"Co1–C2": 2.18, "C2–C4": 1.49, "C4–C6": 1.52, "C6–C8": 1.51, "Co1–C10": 2.18, "C2–C10": 1.4, "C8–C10": 1.49, "Co1–C12": 1.88, "C12–O13": 1.2, "Co1–C14": 1.72, "C14–O15": 1.17}, "bader_charge_e": -2.38, "bader_charges_e": {"Co1": 0.26, "C2": -0.1, "C4": -0.52, "C6": -0.33, "C8": -0.52, "C10": -0.1, "C12": 0.65, "O13": -1.15, "C14": 0.85, "O15": -1.15}, "work_function_eV": {"the_layer_alone": 3.83, "with_it": 3.92}, "wavenumbers_cm-1": "793i 45 78 84 102 124 181 202 221 230 257 317 359 372 424 445 452 457 497 556 599 619 656 736 758 790 848 885 914 933 951 960 1046 1059 1167 1186 1291 1415 1673 1681 1921 2961 2970 3093 3109", "to_the_nearest_spectators_Å": ["O15–H(l) 2.49", "H7–H(l) 2.53"], "structure_Å": "Co1 0.00 0.00 1.59; C2 -1.76 -0.58 2.74; H3 -1.36 -1.20 3.54; C4 -2.80 -1.07 1.79; H5 -3.52 -1.80 2.19; C6 -3.36 0.18 1.15; H7 -5.02 0.22 1.64; C8 -2.68 1.38 1.76; H9 -3.34 2.16 2.19; C10 -1.68 0.82 2.71; H11 -1.23 1.42 3.50; C12 0.26 -1.86 1.58; O13 0.44 -2.68 2.43; C14 1.22 0.58 2.65; O15 2.07 0.92 3.38; Co(s) 0.12 -1.71 -0.34; Si(s) 1.42 0.26 -0.03; Si(s) -2.14 -1.76 0.07; Co(s) -3.23 0.17 -0.77; Si(s) -5.37 0.19 0.08; Si(s) -2.03 2.09 0.04; H(l) 3.87 2.52 2.78; H(l) -6.16 -1.75 2.72"}}, "notes": ["Some of the clean face's values are from a cell of another width.", "The two faces' tops are bound in unlike ways, so their difference includes a change of path.", "In RPBE the reactant lies above the free molecule at this structure, so barriers and rates from that state mean little there."], "doubts": ["Some of these results are doubtful; see the notes after them."], "notes_on_the_results": {"doubts": ["In rev-vdW-DF2 1 of 5 starts of CoCp(CO)2* didn't stay as they were. The lowest of those became CoCp(CO)* + CO*, 0.16 eV below the given state, which may be short-lived.", "In rev-vdW-DF2 2 of 5 starts of Co(cyclo[CCHCHCHCH])(CO)2* on the clean face didn't stay as they were. The lowest of those became Co(cyclo[CCHCHCHCH])(CO)* + CO*, 0.55 eV below the given state, which may be short-lived."]}, "run_times": ["a search for a fragment's layers with the learned potential PET-MAD (232 atoms): 5,628 s on 16 vCPUs (AMD EPYC).", "anneals by molecular dynamics, and relaxations with a learned potential, and not DFT (166 atoms): 141 s on one shared H100.", "relaxations with a learned potential, and not DFT (166 atoms): 2 s on one shared H100.", "rev-vdW-DF2 relaxation of a slab in our DFT code, 4 runs (166 atoms): 373 to 930 s each on 16 vCPUs (AMD EPYC).", "rev-vdW-DF2 single point on a slab in our DFT code, with a search for lower electronic states, 3 runs (166 to 181 atoms): 77 to 1,181 s each on 16 vCPUs (AMD EPYC, Intel Xeon).", "a search for a fragment's poses with the learned potential PET-MAD (159 atoms): 2,742 s on 16 vCPUs (AMD EPYC).", "a search for a step's saddles with the learned potential PET-MAD, 2 runs (159 to 181 atoms): 2,851 to 5,155 s each on 16 vCPUs (AMD EPYC, Intel Xeon).", "a search for a fragment's poses among spectators with the learned potential PET-MAD (181 atoms): 2,359 s on 16 vCPUs (AMD EPYC).", "rev-vdW-DF2 search for a saddle and its ends in our DFT code, with the learned potential PET-MAD choosing the steps (181 atoms): 2,319 s on 16 vCPUs (AMD EPYC).", "r²SCAN+rVV10 single point on a slab in our DFT code, with a search for lower electronic states, 2 runs (166 to 181 atoms): 396 to 1,083 s each on 16 vCPUs (AMD EPYC, Intel Xeon).", "optB88-vdW single point on a slab in our DFT code, with a search for lower electronic states, 2 runs (166 to 181 atoms): 118 to 195 s each on 16 vCPUs (AMD EPYC, Intel Xeon).", "RPBE single point on a slab in our DFT code, with a search for lower electronic states, 2 runs (166 to 181 atoms): 92 to 108 s each on 16 vCPUs (AMD EPYC).", "rev-vdW-DF2 force constants of an adsorbate by finite differences in our DFT code, 3 runs (181 atoms): 888 to 1,030 s each on 16 vCPUs (AMD EPYC)."]}